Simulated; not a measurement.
{"formula": "Hf2CoSn2", "space_group": "C2/m", "property": "relaxed structure and formation energy", "method": {"name": "r²SCAN", "program": "dft", "known_error": "On magnetic metals in our tests, it missed measured formation enthalpies by 0.08 eV per atom and volumes by 2% on average. Its competing phases and elements may have used any of our builds. Put on one zero, their energies agreed within 0.13 meV per atom in nine of ten, but about one magnetic run in fifty ended in another state."}, "notes": ["A learned potential took the relaxation's first steps, and DFT finished it. No distortion of lower symmetry was looked for, except any that an order of spins or orbitals brings, so the crystal may be unstable against one.", "The values with spin–orbit coupling rest on a further run, with no atom moved and the spins started along c. All the others leave it out.", "The hull is built from a list of measured and predicted phases of these elements, in the same method. Most of those were relaxed by a learned potential and then loosely by DFT, which in a few left the potential's cell as it was.", "In our tests the cohesive energies of 22 transition metals missed by 0.4 eV per atom on average, and a compound carries its elements' errors in proportion.", "The states at the Fermi level are averaged over about 0.1 eV.", "A label such as Hf1 counts that element's sites, in the structure's order.", "The formation energy is relative to hcp Hf, ferromagnetic fcc Co (lower in r²SCAN than its usual form) and grey Sn.", "Our list of phases has no other structure of this formula, so none was compared.", "r²SCAN puts the magnetic metals Cr, Fe and Co too low in energy beside many of their compounds, so one that has been made can seem unstable, most of all where that element is among its competing phases. In our tests, the formation energies of CoSb, Co₂P, Zr₂Co, HfCo₂, FeGe, FeSi and Cr₃Si lay about 0.1 to 0.2 eV per atom above measured ones, but those of Pt's alloys with Cr or Fe (CrPt₃, FePt, FePt₃ and Fe₃Pt) lay about as far below. r²SCAN puts grey tin, the reference for Sn, about 0.1 eV per atom too far below white tin, the metal (against the real difference in Mehl et al., arXiv:2010.07168). So a metal's formation energy can be about 0.1 eV too high for each Sn atom, as our fit to measured intermetallics also finds, with a wide scatter. That changes its energy above the hull only where elemental Sn is a competing phase.", "r²SCAN can give a metal moments that are too large, or that the real one lacks, and can choose the wrong order."], "values": {"formation_energy_eV_per_atom": -0.301, "energy_above_hull_meV_per_atom": 91, "cohesive_energy_eV_per_atom": 5.1, "band_gap_eV": 0.0, "states_at_fermi_level_per_eV_per_atom": 0.49, "unenhanced_sommerfeld_coefficient_mJ_per_K2_per_mol_of_atoms": 1.16, "density_g_per_cm3": 11.06, "volume_Å3_per_atom": 19.62, "magnetic_order": "antiferromagnetic", "kind_of_order_is_decided_in_this_method": true, "net_moment_μB_per_formula_unit": 0.0, "formation_energy_with_spin_orbit_eV_per_atom": -0.302, "band_gap_with_spin_orbit_eV": 0.0, "states_at_fermi_level_with_spin_orbit_per_eV_per_atom": 0.49, "dimensions_of_bonding": 3, "is_polar": false, "nearest_neighbours_Å": {"Co–Sn": 2.54, "Hf–Co": 2.67}, "neighbours": {"Hf1": "3 Co (1 at 2.77 and 2 at 3.12 Å), 7 Sn at 2.93 to 3.35 Å and 4 Hf (1 at 3.44, 2 at 3.48 and 1 at 3.56 Å)", "Hf2": "2 Co at 2.67 Å, 6 Sn at 2.88 to 3.06 Å and 4 Hf (1 at 3.44, 2 at 3.48 and 1 at 3.53 Å)", "Co": "4 Sn (2 at 2.54, 1 at 2.57 and 1 at 2.72 Å) and 5 Hf (2 at 2.67, 1 at 2.77 and 2 at 3.12 Å)", "Sn1": "3 Co (2 at 2.54 and 1 at 2.72 Å), 3 Sn (1 at 2.98 and 2 at 3.18 Å) and 6 Hf (3 at 3.02, 2 at 3.12 and 1 at 3.35 Å)", "Sn2": "1 Co at 2.57 Å, 7 Hf at 2.88 to 3.06 Å and 1 Sn at 2.95 Å"}, "lowest_mixture_of_other_formulas": [{"formula": "Hf5Sn4", "space_group": "P6_3/mcm", "share_of_atoms": 0.45, "formation_energy_eV_per_atom": -0.436, "structure_is_from": "the Materials Project"}, {"formula": "Co2HfSn", "space_group": "Fm-3m", "share_of_atoms": 0.4, "formation_energy_eV_per_atom": -0.39, "structure_is_from": "the Materials Project"}, {"formula": "HfSn2", "space_group": "P6_222", "share_of_atoms": 0.15, "formation_energy_eV_per_atom": -0.264, "structure_is_from": "the Materials Project"}], "energy_above_that_mixture_meV_per_atom": 91}, "structure": {"cell": {"a": 10.303, "b": 4.032, "c": 10.542, "beta": 116.36}, "sites": [["Hf", "4i", 0.0207, 0, 0.1769], ["Hf", "4i", 0.1795, 0, 0.6349], ["Co", "4i", 0.2951, 0, 0.1892], ["Sn", "4i", 0.341, 0, 0.9544], ["Sn", "4i", 0.4462, 0, 0.6085]], "relaxed_in": "r²SCAN", "before_relaxation": {"source": "a calculated one from the Alexandria database", "space_group": "C2/m", "cell": {"a": 10.345, "b": 4.055, "c": 10.631, "beta": 117.11}, "sites": [["Hf", "4i", 0.0307, 0, 0.181], ["Hf", "4i", 0.1775, 0, 0.6366], ["Co", "4i", 0.2935, 0, 0.1896], ["Sn", "4i", 0.3407, 0, 0.9587], ["Sn", "4i", 0.4433, 0, 0.6078]]}}, "run_times": {"relaxation_and_ground_state": ["The learned potential PET-OMat, first guess at the structure, which DFT may not use (10 atoms): 7 s on 4 vCPUs (AMD EPYC).", "r²SCAN single point, 2 runs (10 atoms): 35 s (200 k-points, light settings) and 51 s (64 k-points, spin-polarised) on 4 vCPUs (Intel Xeon).", "r²SCAN single point, 19 runs (spin-polarised): from 9 s (10 atoms, 200 k-points, light settings) to 3.9 min (20 atoms, 288 k-points) on 16 vCPUs, summing to 18 min.", "r²SCAN relaxation, 3 runs (spin-polarised): from 76 s (10 atoms, 240 k-points, 6 steps) to 4.1 min (20 atoms, 112 k-points, 7 steps) on 16 vCPUs (Intel Xeon), summing to 7.8 min.", "r²SCAN single point with band energies (20 atoms, 288 k-points, bands at 322 k-points, spin-polarised): 5.4 min on 16 vCPUs (Intel Xeon).", "r²SCAN single point with density of states (20 atoms, 64 k-points, 512-point k-mesh for the density of states, spin-polarised): 2.0 min on 16 vCPUs (Intel Xeon).", "r²SCAN+SOC single point with density of states (20 atoms, 64 k-points, 512-point k-mesh for the density of states): 10 min on 16 vCPUs (Intel Xeon).", "Together these used 12 vCPU-hours."]}}